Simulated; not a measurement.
{"formula": "MnPd12Ag3", "space_group": "P4/mmm", "property": "magnetocrystalline anisotropy and orbital moments", "method": {"name": "r²SCAN with spin–orbit coupling, in the projected form, by second variation, summed by tetrahedra", "program": "dft", "known_error": "On 20 ferromagnetic metals in our tests, given their measured structures and orders, it had the measured easy direction for 16 and the anisotropy constant within a factor of two for 10, but another order can reverse its sign. r²SCAN has no unique form for spins that can tilt. On 60 random magnets with small cells, in the DFT code but with smearing, older PAW data and coarser k-meshes, the spin–orbit part in its multicollinear form, which we trust less, differed from the projected form's by a median of 21%, and had the other sign for 6. In the projected form, second variation came within 10% of self-consistent runs for 56 of the 58 of those that had both."}, "notes": ["These values belong to the calculated collinear order, which may well not be the real one, and another order would have others.", "The anisotropy is for 0 K, and includes the dipolar energy. We haven't tested the orbital moments against measurements.", "An element's sites are numbered as they come in the structure.", "The remaining notes are on the crystal's structure and ground state.", "r²SCAN can give a metal moments that are too large, or that the real one lacks, and can choose the wrong order."], "caution": "Some of these results are doubtful; see the notes after them.", "values": {"anisotropy_constant_MJ_per_m3": -0.041, "anisotropy_energy_meV_per_magnetic_atom": -0.063, "easy_plane_at_right_angles_to": "c", "direction_is_clear_of_the_k_point_error": false, "spin_magnetisation_T": 0.32, "orbital_moments_μB": {"spins along c": {"Mn": 0.014, "Pd1": 0.02, "Pd2": 0.019, "Pd3": 0.02, "Pd4": 0.024, "Pd5": 0.021}, "spins along a": {"Mn": 0.015, "Pd1": 0.022, "Pd2": 0.023, "Pd3": 0.024, "Pd4": 0.024, "Pd5": 0.019}}}, "structure": {"cell": {"a": 3.941, "c": 15.759}, "sites": [["Mn", "1a", 0, 0, 0], ["Pd", "1c", 0.5, 0.5, 0], ["Pd", "1d", 0.5, 0.5, 0.5], ["Pd", "2h", 0.5, 0.5, 0.2475], ["Pd", "4i", 0, 0.5, 0.121], ["Pd", "4i", 0, 0.5, 0.3741], ["Ag", "1b", 0, 0, 0.5], ["Ag", "2g", 0, 0, 0.2481]], "relaxed_in": "r²SCAN", "starting_structure": "a calculated one from the Alexandria database"}, "ground_state": {"method": "r²SCAN", "program": "dft", "energy_above_hull_meV_per_atom": 12, "magnetic_order": "ferromagnetic", "kind_of_order_is_decided_in_this_method": false}, "notes_on_the_results": {"notes": ["Spin–orbit coupling is added to the collinear state by second variation. In r²SCAN the spin moments within atomic spheres are Mn 4.18, Pd1 0.29, Pd2 0.18, Pd3 0.19, Pd4 0.25, Pd5 0.16 μB.", "The spins come out lying in the plane at right angles to c. Along c they cost 0.063 meV per magnetic atom more, so K = −0.041 MJ/m³, to within about 0.075 from the k-points and how they are summed. K is too near its error, so which direction is easier isn't settled.", "In meV per magnetic atom, the energy along a less that along c is made of −0.019 from spin–orbit coupling in second variation with smearing, +0.048 from removing the smearing and −0.091 from the dipolar fields between the atoms (without a sample's shape). Half the change in each element's spin–orbit energy is Mn −0.028, Pd +0.006, Ag +0.011. That splits what two elements cause together equally between them, and would add up to the first part if second order were exact. Here the shares add up to −0.011, which is far from it, so they are at best a rough guide to which element causes the anisotropy.", "Orbital moments are means over a site's atoms, projected on orthogonalised (Löwdin) atomic orbitals, in second variation, and positive where parallel to the atom's spin.", "The anisotropy field 2|K|/M would be 0.325 T, but no field, magnetic hardness or energy product is given as a value, since K's sign isn't settled.", "The dipolar part is summed over the spin density of the run without spin–orbit coupling. It leaves out each atom's field on itself, taking an atom to be all the points that lie nearest to it. With touching spheres as the atoms, it would be −0.092 meV per magnetic atom, in place of −0.091.", "In its projected form, r²SCAN sees the spin density only along the direction that is being tested, so a tilt of the spins away from that direction has no exchange field.", "The finest k-mesh has 1,600 points. The directions' energies are summed on it by tetrahedra, which have no smearing but converge more slowly with the k-mesh. The density, the spin and orbital moments and the elements' shares have a Gaussian smearing of 0.1 eV. The PAW data and the cutoff, of 528 eV, are the defaults of the DFT code.", "The remaining notes are on the crystal's structure and ground state.", "The magnetic order is undecided, since the lowest states are too close to rank with confidence."]}, "run_times": {"this_property": ["r²SCAN single point (16 atoms, 200 k-points, spin-polarised): 2.8 min on 8 vCPUs (Intel Xeon).", "NumPy and SciPy, dipolar sum over the spin density: 19 s on 8 vCPUs (Intel Xeon).", "r²SCAN single point with force-theorem magnetic anisotropy, continued from the converged state (16 atoms, 200 k-points, 1,600-point k-mesh for the non-self-consistent bands, spin-polarised): 22 min on 8 vCPUs (Intel Xeon).", "Together these used 3.4 vCPU-hours."]}}